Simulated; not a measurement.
{"material": "amorphous Hf₂Y₂O₇ on 4H-SiC", "family": "amorphous insulators on GaN and silicon carbide", "design": {"channel": "4H-SiC", "host": "Y", "guest": "Hf", "share": 0.5, "nitrogen": 0}, "what": "one periodic stack of amorphous Hf₂Y₂O₇ and 4H-SiC(0001), with two interfaces", "formula": "Hf16Y16C120H24O68Si120", "method": "Quenched from the melt with the learned potential PET-MAD, and partly relaxed in r²SCAN with the channel's inner planes held. The barriers use this stack's line-up, HSE06 edges for the channel, and dielectric-dependent PBE0 edges for the vibrating glass. The channel is two mirrored halves, whose backs are capped with hydrogen and face each other across a gap.", "check_against_measurements": {"summary": "Barriers for holes were compared with 18 photoemission values from three groups, mostly of simple oxides on GaN. A change of insulator within one group's values was 0.63 eV off, against 1.03 eV for predicting no change, but among the metal oxides alone it was hardly better than predicting no change. Barriers for electrons failed the same check (1.6 eV off, no better than no change), and oxynitrides, the interface's own dipole and the other properties are unchecked.", "properties": {"barrier for holes": {"bar": "missed, with an error in a change of 0.63 eV, where 0.5 was allowed and predicting no change gives 1.03", "least_change_taken_as_resolved": "0.65 eV"}}, "failed": {"barrier for electrons": "an error in a change of 1.63 eV, against a bar of 0.50 and 1.60 for predicting no change"}}, "known_limit": "Against 12 measured cases on GaN and SiC, ten of this method's conduction edges were within about 0.8 eV, as often high as low. MgO's was about 3 eV too low, and that of an oxide of Al and Ti 1.5 eV too high. So a change in the barrier for electrons between insulators was no better than predicting none.", "caveats": ["By our own rule, a cell is partly crystallised if its cations' strongest Bragg peak is over half a perfect crystal's. Glassy ones have 0.15 to 0.4 of it, and some lie between.", "The hybrid's gaps of these glasses can miss those of real films by about 2 eV either way. Silica's is 9.9 eV against a measured 8.9 (Afanas'ev and Stesmans, 2000), and MgO's barriers on GaN are 2.3 eV for holes and 0.1 for electrons, against a measured 1.2 and 2.8 (Supardan and colleagues, 2019)."], "against_photoemission": "This very pair wasn't compared. In the check's Al₂Hf₂O₇ on 4H-SiC, the insulator's conduction edge over the channel's valence edge is 0.24 eV below one group's measured value, and the barrier for holes is 1.01 eV above one group's measured value. In the check's HfO₂ on 4H-SiC, the insulator's conduction edge over the channel's valence edge is 0.23 eV above one group's measured value, and the barrier for holes is 0.57 eV above one group's measured value. This design may miss by another amount.", "quench_ps": 14.4, "partly_crystallised": false, "strongest_bragg_peak_of_the_cations": 0.344, "barriers_ev": {"electrons": 0.452, "holes": 2.595}, "r2scan_gap_at_one_k_point_ev": 2.608, "largest_force_left_ev_angstrom": 0.065, "structure_from_learned_potential": {"lattice_angstrom": [[9.228, 5.328, 0.0], [-9.228, 5.328, 0.0], [0.0, 0.0, 44.015]], "sites_fractional": [["Si", 0.9969, 0.5018, 0.6237], ["Si", 0.1662, 0.8392, 0.6227], ["Si", 0.9951, 0.9981, 0.624], ["Si", 0.1654, 0.3335, 0.6226], ["Si", 0.3261, 0.671, 0.6239], ["Si", 0.3327, 0.1667, 0.6225], ["Si", 0.4995, 0.5027, 0.6239], ["Si", 0.665, 0.8311, 0.6247], ["Si", 0.5003, 0.9991, 0.6212], ["Si", 0.6629, 0.3318, 0.6221], ["Si", 0.8343, 0.6669, 0.6242], ["Si", 0.8307, 0.1645, 0.6211], ["C", 0.161, 0.6684, 0.6088], ["C", 0.3335, 0.0017, 0.6079], ["C", 0.1651, 0.1662, 0.609], ["C", 0.3317, 0.5034, 0.6097], ["C", 0.4974, 0.8309, 0.609], ["C", 0.4975, 0.3346, 0.609], ["C", 0.6667, 0.6658, 0.609], ["C", 0.8305, 0.9983, 0.6086], ["C", 0.6653, 0.1668, 0.6074], ["C", 0.8315, 0.4989, 0.6089], ["C", 0.9986, 0.8344, 0.6088], ["C", 0.9993, 0.3357, 0.6091], ["Si", 0.1653, 0.6667, 0.5657], ["Si", 0.333, 0.0002, 0.5652], ["Si", 0.1663, 0.1663, 0.5658], ["Si", 0.3335, 0.5011, 0.5661], ["Si", 0.4996, 0.8323, 0.5659], ["Si", 0.4995, 0.3339, 0.5657], ["Si", 0.6668, 0.6665, 0.5661], ["Si", 0.8326, 0.999, 0.5657], ["Si", 0.6664, 0.1666, 0.565], ["Si", 0.8333, 0.5001, 0.5658], ["Si", 0.9994, 0.8334, 0.5659], ["Si", 0.0001, 0.3342, 0.5656], ["C", 0.1667, 0.5, 0.5512], ["C", 0.3333, 0.8333, 0.5512], ["C", 0.1667, 1.0, 0.5512], ["C", 0.3333, 0.3333, 0.5512], ["C", 0.5, 0.6667, 0.5512], ["C", 0.5, 0.1667, 0.5512], ["C", 0.6667, 0.5, 0.5512], ["C", 0.8333, 0.8333, 0.5512], ["C", 0.6667, 1.0, 0.5512], ["C", 0.8333, 0.3333, 0.5512], ["C", 0.0, 0.6667, 0.5512], ["C", 0.0, 0.1667, 0.5512], ["Si", 0.1667, 0.5, 0.5082], ["Si", 0.3333, 0.8333, 0.5082], ["Si", 0.1667, 1.0, 0.5082], ["Si", 0.3333, 0.3333, 0.5082], ["Si", 0.5, 0.6667, 0.5082], ["Si", 0.5, 0.1667, 0.5082], ["Si", 0.6667, 0.5, 0.5082], ["Si", 0.8333, 0.8333, 0.5082], ["Si", 0.6667, 1.0, 0.5082], ["Si", 0.8333, 0.3333, 0.5082], ["Si", 0.0, 0.6667, 0.5082], ["Si", 0.0, 0.1667, 0.5082], ["C", 0.1667, 0.6667, 0.4939], ["C", 0.3333, 0.0, 0.4939], ["C", 0.1667, 0.1667, 0.4939], ["C", 0.3333, 0.5, 0.4939], ["C", 0.5, 0.8333, 0.4939], ["C", 0.5, 0.3333, 0.4939], ["C", 0.6667, 0.6667, 0.4939], ["C", 0.8333, 0.0, 0.4939], ["C", 0.6667, 0.1667, 0.4939], ["C", 0.8333, 0.5, 0.4939], ["C", 0.0, 0.8333, 0.4939], ["C", 0.0, 0.3333, 0.4939], ["Si", 0.1667, 0.6667, 0.451], ["Si", 0.3333, 0.0, 0.451], ["Si", 0.1667, 0.1667, 0.451], ["Si", 0.3333, 0.5, 0.451], ["Si", 0.5, 0.8333, 0.451], ["Si", 0.5, 0.3333, 0.451], ["Si", 0.6667, 0.6667, 0.451], ["Si", 0.8333, 0.0, 0.451], ["Si", 0.6667, 0.1667, 0.451], ["Si", 0.8333, 0.5, 0.451], ["Si", 0.0, 0.8333, 0.451], ["Si", 0.0, 0.3333, 0.451], ["C", 1.0, 0.5, 0.4368], ["C", 0.1667, 0.8333, 0.4368], ["C", 0.0, 0.0, 0.4368], ["C", 0.1667, 0.3333, 0.4368], ["C", 0.3333, 0.6667, 0.4368], ["C", 0.3333, 0.1667, 0.4368], ["C", 0.5, 0.5, 0.4368], ["C", 0.6667, 0.8333, 0.4368], ["C", 0.5, 1.0, 0.4368], ["C", 0.6667, 0.3333, 0.4368], ["C", 0.8333, 0.6667, 0.4368], ["C", 0.8333, 0.1667, 0.4368], ["Si", 1.0, 0.5, 0.3938], ["Si", 0.1667, 0.8333, 0.3938], ["Si", 0.0, 0.0, 0.3938], ["Si", 0.1667, 0.3333, 0.3938], ["Si", 0.3333, 0.6667, 0.3938], ["Si", 0.3333, 0.1667, 0.3938], ["Si", 0.5, 0.5, 0.3938], ["Si", 0.6667, 0.8333, 0.3938], ["Si", 0.5, 1.0, 0.3938], ["Si", 0.6667, 0.3333, 0.3938], ["Si", 0.8333, 0.6667, 0.3938], ["Si", 0.8333, 0.1667, 0.3938], ["C", 0.1667, 0.6667, 0.3795], ["C", 0.3333, 0.0, 0.3795], ["C", 0.1667, 0.1667, 0.3795], ["C", 0.3333, 0.5, 0.3795], ["C", 0.5, 0.8333, 0.3795], ["C", 0.5, 0.3333, 0.3795], ["C", 0.6667, 0.6667, 0.3795], ["C", 0.8333, 0.0, 0.3795], ["C", 0.6667, 0.1667, 0.3795], ["C", 0.8333, 0.5, 0.3795], ["C", 0.0, 0.8333, 0.3795], ["C", 0.0, 0.3333, 0.3795], ["H", 0.1667, 0.6667, 0.3552], ["H", 0.3333, 0.0, 0.3552], ["H", 0.1667, 0.1667, 0.3552], ["H", 0.3333, 0.5, 0.3552], ["H", 0.5, 0.8333, 0.3552], ["H", 0.5, 0.3333, 0.3552], ["H", 0.6667, 0.6667, 0.3552], ["H", 0.8333, 0.0, 0.3552], ["H", 0.6667, 0.1667, 0.3552], ["H", 0.8333, 0.5, 0.3552], ["H", 0.0, 0.8333, 0.3552], ["H", 0.0, 0.3333, 0.3552], ["Si", 0.001, 0.5055, 0.9989], ["Si", 0.1667, 0.8362, 0.9987], ["Si", 0.0023, 0.0044, 0.999], ["Si", 0.1646, 0.3374, 0.0005], ["Si", 0.3348, 0.6725, 0.0004], ["Si", 0.3303, 0.1689, 0.9993], ["Si", 0.4985, 0.5018, 0.0009], ["Si", 0.6668, 0.8352, 0.001], ["Si", 0.501, 0.0061, 0.0006], ["Si", 0.6668, 0.3364, 0.0005], ["Si", 0.8347, 0.6721, 0.9981], ["Si", 0.8335, 0.17, 0.0003], ["C", 0.1674, 0.67, 0.0137], ["C", 0.3325, 0.0036, 0.0136], ["C", 0.1664, 0.1712, 0.014], ["C", 0.3325, 0.5036, 0.0141], ["C", 0.5006, 0.8375, 0.0146], ["C", 0.498, 0.3346, 0.0143], ["C", 0.6662, 0.6678, 0.0141], ["C", 0.8344, 0.0024, 0.0137], ["C", 0.6677, 0.1703, 0.0146], ["C", 0.8345, 0.5045, 0.0133], ["C", 0.001, 0.8373, 0.0135], ["C", 0.9997, 0.3378, 0.0143], ["Si", 0.1665, 0.6672, 0.0569], ["Si", 0.3328, 0.0006, 0.0568], ["Si", 0.1666, 0.1672, 0.057], ["Si", 0.333, 0.5006, 0.0573], ["Si", 0.4999, 0.8339, 0.0574], ["Si", 0.4994, 0.3333, 0.0572], ["Si", 0.6669, 0.6667, 0.0571], ["Si", 0.8338, 0.0003, 0.057], ["Si", 0.6669, 0.1673, 0.0573], ["Si", 0.8339, 0.5011, 0.0566], ["Si", 0.0001, 0.8339, 0.0566], ["Si", 0.9999, 0.3343, 0.0572], ["C", 0.1667, 0.5, 0.0714], ["C", 0.3333, 0.8333, 0.0714], ["C", 0.1667, 1.0, 0.0714], ["C", 0.3333, 0.3333, 0.0714], ["C", 0.5, 0.6667, 0.0714], ["C", 0.5, 0.1667, 0.0714], ["C", 0.6667, 0.5, 0.0714], ["C", 0.8333, 0.8333, 0.0714], ["C", 0.6667, 1.0, 0.0714], ["C", 0.8333, 0.3333, 0.0714], ["C", 0.0, 0.6667, 0.0714], ["C", 0.0, 0.1667, 0.0714], ["Si", 0.1667, 0.5, 0.1144], ["Si", 0.3333, 0.8333, 0.1144], ["Si", 0.1667, 1.0, 0.1144], ["Si", 0.3333, 0.3333, 0.1144], ["Si", 0.5, 0.6667, 0.1144], ["Si", 0.5, 0.1667, 0.1144], ["Si", 0.6667, 0.5, 0.1144], ["Si", 0.8333, 0.8333, 0.1144], ["Si", 0.6667, 1.0, 0.1144], ["Si", 0.8333, 0.3333, 0.1144], ["Si", 0.0, 0.6667, 0.1144], ["Si", 0.0, 0.1667, 0.1144], ["C", 0.1667, 0.6667, 0.1287], ["C", 0.3333, 0.0, 0.1287], ["C", 0.1667, 0.1667, 0.1287], ["C", 0.3333, 0.5, 0.1287], ["C", 0.5, 0.8333, 0.1287], ["C", 0.5, 0.3333, 0.1287], ["C", 0.6667, 0.6667, 0.1287], ["C", 0.8333, 0.0, 0.1287], ["C", 0.6667, 0.1667, 0.1287], ["C", 0.8333, 0.5, 0.1287], ["C", 0.0, 0.8333, 0.1287], ["C", 0.0, 0.3333, 0.1287], ["Si", 0.1667, 0.6667, 0.1716], ["Si", 0.3333, 0.0, 0.1716], ["Si", 0.1667, 0.1667, 0.1716], ["Si", 0.3333, 0.5, 0.1716], ["Si", 0.5, 0.8333, 0.1716], ["Si", 0.5, 0.3333, 0.1716], ["Si", 0.6667, 0.6667, 0.1716], ["Si", 0.8333, 0.0, 0.1716], ["Si", 0.6667, 0.1667, 0.1716], ["Si", 0.8333, 0.5, 0.1716], ["Si", 0.0, 0.8333, 0.1716], ["Si", 0.0, 0.3333, 0.1716], ["C", 1.0, 0.5, 0.1858], ["C", 0.1667, 0.8333, 0.1858], ["C", 0.0, 0.0, 0.1858], ["C", 0.1667, 0.3333, 0.1858], ["C", 0.3333, 0.6667, 0.1858], ["C", 0.3333, 0.1667, 0.1858], ["C", 0.5, 0.5, 0.1858], ["C", 0.6667, 0.8333, 0.1858], ["C", 0.5, 1.0, 0.1858], ["C", 0.6667, 0.3333, 0.1858], ["C", 0.8333, 0.6667, 0.1858], ["C", 0.8333, 0.1667, 0.1858], ["Si", 1.0, 0.5, 0.2288], ["Si", 0.1667, 0.8333, 0.2288], ["Si", 0.0, 0.0, 0.2288], ["Si", 0.1667, 0.3333, 0.2288], ["Si", 0.3333, 0.6667, 0.2288], ["Si", 0.3333, 0.1667, 0.2288], ["Si", 0.5, 0.5, 0.2288], ["Si", 0.6667, 0.8333, 0.2288], ["Si", 0.5, 1.0, 0.2288], ["Si", 0.6667, 0.3333, 0.2288], ["Si", 0.8333, 0.6667, 0.2288], ["Si", 0.8333, 0.1667, 0.2288], ["C", 0.1667, 0.6667, 0.2431], ["C", 0.3333, 0.0, 0.2431], ["C", 0.1667, 0.1667, 0.2431], ["C", 0.3333, 0.5, 0.2431], ["C", 0.5, 0.8333, 0.2431], ["C", 0.5, 0.3333, 0.2431], ["C", 0.6667, 0.6667, 0.2431], ["C", 0.8333, 0.0, 0.2431], ["C", 0.6667, 0.1667, 0.2431], ["C", 0.8333, 0.5, 0.2431], ["C", 0.0, 0.8333, 0.2431], ["C", 0.0, 0.3333, 0.2431], ["H", 0.1667, 0.6667, 0.2675], ["H", 0.3333, 0.0, 0.2675], ["H", 0.1667, 0.1667, 0.2675], ["H", 0.3333, 0.5, 0.2675], ["H", 0.5, 0.8333, 0.2675], ["H", 0.5, 0.3333, 0.2675], ["H", 0.6667, 0.6667, 0.2675], ["H", 0.8333, 0.0, 0.2675], ["H", 0.6667, 0.1667, 0.2675], ["H", 0.8333, 0.5, 0.2675], ["H", 0.0, 0.8333, 0.2675], ["H", 0.0, 0.3333, 0.2675], ["O", 0.5067, 0.0061, 0.9635], ["O", 0.8331, 0.6835, 0.9616], ["Y", 0.5064, 0.0331, 0.8091], ["O", 0.2921, 0.1092, 0.7205], ["O", 0.8948, 0.3952, 0.7682], ["O", 0.023, 0.2082, 0.9059], ["O", 0.9523, 0.3426, 0.8475], ["O", 0.3186, 0.884, 0.7151], ["O", 0.0342, 0.7555, 0.7263], ["Hf", 0.8155, 0.3088, 0.6834], ["O", 0.9878, 0.501, 0.6638], ["O", 0.5026, 0.6725, 0.7172], ["O", 0.0089, 0.8996, 0.7745], ["O", 0.1687, 0.3318, 0.6601], ["Y", 0.5298, 0.7884, 0.8665], ["Y", 0.4449, 0.3482, 0.8414], ["Hf", 0.4201, 0.0515, 0.882], ["O", 0.0069, 0.5066, 0.9611], ["O", 0.1617, 0.3481, 0.9623], ["O", 0.1691, 0.5145, 0.9093], ["O", 0.4192, 0.5581, 0.8446], ["O", 0.3224, 0.3283, 0.9133], ["O", 0.5747, 0.2278, 0.7751], ["O", 0.01, 0.1702, 0.7815], ["O", 0.8424, 0.1817, 0.9634], ["Y", 0.777, 0.9617, 0.7911], ["O", 0.6599, 0.3206, 0.6594], ["O", 0.2304, 0.0032, 0.9038], ["Hf", 0.1114, 0.1, 0.8083], ["O", 0.7141, 0.7424, 0.8689], ["O", 0.6654, 0.5176, 0.733], ["O", 0.6825, 0.951, 0.9057], ["O", 0.2418, 0.3392, 0.7248], ["O", 0.2807, 0.8627, 0.7823], ["Hf", 0.1303, 0.6999, 0.6921], ["O", 0.6922, 0.728, 0.7831], ["O", 0.3777, 0.8545, 0.9029], ["O", 0.9546, 0.9312, 0.9033], ["Y", 0.1545, 0.1596, 0.6887], ["Y", 0.1443, 0.7416, 0.9196], ["Y", 0.8298, 0.1303, 0.8727], ["Y", 0.0979, 0.3872, 0.753], ["O", 0.9051, 0.0008, 0.8374], ["O", 0.6522, 0.5128, 0.9129], ["O", 0.2704, 0.127, 0.7799], ["O", 0.3353, 0.1611, 0.6609], ["Hf", 0.7707, 0.4591, 0.888], ["O", 0.3166, 0.5845, 0.7761], ["O", 0.0174, 0.0204, 0.962], ["O", 0.685, 0.4133, 0.8475], ["Hf", 0.922, 0.8436, 0.8636], ["O", 0.4816, 0.4317, 0.7959], ["O", 0.1769, 0.8503, 0.6602], ["O", 0.6659, 0.8216, 0.661], ["O", 0.6518, 0.3325, 0.9637], ["Hf", 0.4861, 0.6231, 0.8007], ["O", 0.5451, 0.2412, 0.9], ["Y", 0.8414, 0.6594, 0.7629], ["O", 0.6161, 0.1985, 0.7126], ["O", 0.8311, 0.1723, 0.6584], ["Hf", 0.5045, 0.3311, 0.9366], ["O", 0.3966, 0.1168, 0.8413], ["O", 0.9393, 0.6199, 0.8054], ["O", 0.3251, 0.1763, 0.9614], ["O", 0.1681, 0.8313, 0.962], ["Hf", 0.1364, 0.7579, 0.8172], ["Hf", 0.9751, 0.3328, 0.9351], ["O", 0.6253, 0.979, 0.7557], ["Y", 0.3237, 0.5192, 0.6896], ["O", 0.295, 0.6704, 0.6609], ["Hf", 0.1334, 0.1076, 0.9247], ["Y", 0.4144, 0.774, 0.7425], ["Y", 0.4561, 0.3254, 0.7517], ["Hf", 0.3291, 0.5061, 0.9336], ["O", 0.1886, 0.5854, 0.7195], ["O", 0.8373, 0.3245, 0.9035], ["O", 0.5787, 0.0267, 0.8586], ["Y", 0.6778, 0.6633, 0.6899], ["O", 0.2142, 0.6733, 0.8452], ["O", 0.1, 0.9068, 0.8351], ["O", 0.7389, 0.1463, 0.8025], ["O", 0.4925, 0.6739, 0.913], ["O", 0.5011, 0.002, 0.6582], ["Hf", 0.191, 0.9442, 0.7514], ["Y", 0.7426, 0.749, 0.9255], ["O", 0.841, 0.6623, 0.6609], ["O", 0.2072, 0.264, 0.8378], ["Y", 0.8258, 0.3776, 0.8145], ["O", 0.4842, 0.492, 0.9629], ["O", 0.3479, 0.6782, 0.9622], ["Y", 0.1761, 0.4515, 0.8589], ["O", 0.5475, 0.8337, 0.8148], ["O", 0.8952, 0.2633, 0.7206], ["Hf", 0.5246, 0.87, 0.9364], ["O", 0.6608, 0.8326, 0.9635], ["Hf", 0.4279, 0.0734, 0.6895], ["O", 0.4963, 0.505, 0.6616], ["O", 0.943, 0.6658, 0.8859], ["O", 0.9969, 0.0015, 0.6607], ["Hf", 0.7237, 0.1995, 0.7525]]}, "structure_after_r2scan": {"lattice_angstrom": [[9.228, 5.328, 0.0], [-9.228, 5.328, 0.0], [0.0, 0.0, 44.015]], "sites_fractional": [["Si", 0.9983, 0.4993, 0.6236], ["Si", 0.1664, 0.8357, 0.6224], ["Si", 0.9963, 0.9958, 0.6238], ["Si", 0.167, 0.3303, 0.6228], ["Si", 0.3279, 0.6681, 0.6236], ["Si", 0.3345, 0.1641, 0.6223], ["Si", 0.5021, 0.5006, 0.6235], ["Si", 0.6664, 0.8291, 0.6244], ["Si", 0.5007, 0.9957, 0.6209], ["Si", 0.6639, 0.3281, 0.6225], ["Si", 0.8351, 0.6641, 0.6236], ["Si", 0.8317, 0.1627, 0.6211], ["C", 0.1626, 0.6659, 0.6088], ["C", 0.3342, 0.999, 0.6079], ["C", 0.1665, 0.1637, 0.609], ["C", 0.3331, 0.5009, 0.6098], ["C", 0.4985, 0.8286, 0.6088], ["C", 0.4993, 0.3324, 0.6091], ["C", 0.6679, 0.6642, 0.6087], ["C", 0.8317, 0.9969, 0.6086], ["C", 0.6659, 0.164, 0.6074], ["C", 0.832, 0.4957, 0.609], ["C", 0.9993, 0.8322, 0.6086], ["C", 0.0009, 0.3334, 0.6092], ["Si", 0.1654, 0.6662, 0.5656], ["Si", 0.3331, 0.9998, 0.5652], ["Si", 0.1665, 0.1658, 0.5658], ["Si", 0.3337, 0.5007, 0.5661], ["Si", 0.4998, 0.8318, 0.5658], ["Si", 0.5, 0.3335, 0.5657], ["Si", 0.6669, 0.6663, 0.5659], ["Si", 0.8328, 0.9988, 0.5657], ["Si", 0.6665, 0.1662, 0.565], ["Si", 0.8331, 0.4992, 0.5658], ["Si", 0.9995, 0.8331, 0.5658], ["Si", 0.0004, 0.3339, 0.5657], ["C", 0.1667, 0.5, 0.5512], ["C", 0.3333, 0.8333, 0.5512], ["C", 0.1667, 1.0, 0.5512], ["C", 0.3333, 0.3333, 0.5512], ["C", 0.5, 0.6667, 0.5512], ["C", 0.5, 0.1667, 0.5512], ["C", 0.6667, 0.5, 0.5512], ["C", 0.8333, 0.8333, 0.5512], ["C", 0.6667, 1.0, 0.5512], ["C", 0.8333, 0.3333, 0.5512], ["C", 0.0, 0.6667, 0.5512], ["C", 0.0, 0.1667, 0.5512], ["Si", 0.1667, 0.5, 0.5082], ["Si", 0.3333, 0.8333, 0.5082], ["Si", 0.1667, 1.0, 0.5082], ["Si", 0.3333, 0.3333, 0.5082], ["Si", 0.5, 0.6667, 0.5082], ["Si", 0.5, 0.1667, 0.5082], ["Si", 0.6667, 0.5, 0.5082], ["Si", 0.8333, 0.8333, 0.5082], ["Si", 0.6667, 1.0, 0.5082], ["Si", 0.8333, 0.3333, 0.5082], ["Si", 0.0, 0.6667, 0.5082], ["Si", 0.0, 0.1667, 0.5082], ["C", 0.1667, 0.6667, 0.4939], ["C", 0.3333, 0.0, 0.4939], ["C", 0.1667, 0.1667, 0.4939], ["C", 0.3333, 0.5, 0.4939], ["C", 0.5, 0.8333, 0.4939], ["C", 0.5, 0.3333, 0.4939], ["C", 0.6667, 0.6667, 0.4939], ["C", 0.8333, 0.0, 0.4939], ["C", 0.6667, 0.1667, 0.4939], ["C", 0.8333, 0.5, 0.4939], ["C", 0.0, 0.8333, 0.4939], ["C", 0.0, 0.3333, 0.4939], ["Si", 0.1667, 0.6667, 0.451], ["Si", 0.3333, 0.0, 0.451], ["Si", 0.1667, 0.1667, 0.451], ["Si", 0.3333, 0.5, 0.451], ["Si", 0.5, 0.8333, 0.451], ["Si", 0.5, 0.3333, 0.451], ["Si", 0.6667, 0.6667, 0.451], ["Si", 0.8333, 0.0, 0.451], ["Si", 0.6667, 0.1667, 0.451], ["Si", 0.8333, 0.5, 0.451], ["Si", 0.0, 0.8333, 0.451], ["Si", 0.0, 0.3333, 0.451], ["C", 1.0, 0.5, 0.4368], ["C", 0.1667, 0.8333, 0.4368], ["C", 0.0, 0.0, 0.4368], ["C", 0.1667, 0.3333, 0.4368], ["C", 0.3333, 0.6667, 0.4368], ["C", 0.3333, 0.1667, 0.4368], ["C", 0.5, 0.5, 0.4368], ["C", 0.6667, 0.8333, 0.4368], ["C", 0.5, 1.0, 0.4368], ["C", 0.6667, 0.3333, 0.4368], ["C", 0.8333, 0.6667, 0.4368], ["C", 0.8333, 0.1667, 0.4368], ["Si", 1.0, 0.5, 0.3938], ["Si", 0.1667, 0.8333, 0.3938], ["Si", 0.0, 0.0, 0.3938], ["Si", 0.1667, 0.3333, 0.3938], ["Si", 0.3333, 0.6667, 0.3938], ["Si", 0.3333, 0.1667, 0.3938], ["Si", 0.5, 0.5, 0.3938], ["Si", 0.6667, 0.8333, 0.3938], ["Si", 0.5, 1.0, 0.3938], ["Si", 0.6667, 0.3333, 0.3938], ["Si", 0.8333, 0.6667, 0.3938], ["Si", 0.8333, 0.1667, 0.3938], ["C", 0.1667, 0.6667, 0.3795], ["C", 0.3333, 0.0, 0.3795], ["C", 0.1667, 0.1667, 0.3795], ["C", 0.3333, 0.5, 0.3795], ["C", 0.5, 0.8333, 0.3795], ["C", 0.5, 0.3333, 0.3795], ["C", 0.6667, 0.6667, 0.3795], ["C", 0.8333, 0.0, 0.3795], ["C", 0.6667, 0.1667, 0.3795], ["C", 0.8333, 0.5, 0.3795], ["C", 0.0, 0.8333, 0.3795], ["C", 0.0, 0.3333, 0.3795], ["H", 0.1667, 0.6667, 0.3552], ["H", 0.3333, 0.0, 0.3552], ["H", 0.1667, 0.1667, 0.3552], ["H", 0.3333, 0.5, 0.3552], ["H", 0.5, 0.8333, 0.3552], ["H", 0.5, 0.3333, 0.3552], ["H", 0.6667, 0.6667, 0.3552], ["H", 0.8333, 0.0, 0.3552], ["H", 0.6667, 0.1667, 0.3552], ["H", 0.8333, 0.5, 0.3552], ["H", 0.0, 0.8333, 0.3552], ["H", 0.0, 0.3333, 0.3552], ["Si", 0.0012, 0.5033, 0.9986], ["Si", 0.1666, 0.835, 0.9985], ["Si", 0.0021, 0.0021, 0.9991], ["Si", 0.1649, 0.3345, 0.0006], ["Si", 0.3347, 0.671, 0.0002], ["Si", 0.3307, 0.1673, 0.9995], ["Si", 0.5, 0.4997, 0.0009], ["Si", 0.6671, 0.8328, 0.0011], ["Si", 0.5015, 0.004, 0.0002], ["Si", 0.6666, 0.3341, 0.0003], ["Si", 0.8351, 0.67, 0.9983], ["Si", 0.8331, 0.1675, 0.0003], ["C", 0.1672, 0.6684, 0.0134], ["C", 0.3332, 0.002, 0.0133], ["C", 0.1666, 0.1691, 0.014], ["C", 0.3332, 0.5022, 0.0138], ["C", 0.5007, 0.8357, 0.0144], ["C", 0.4987, 0.3329, 0.0143], ["C", 0.6667, 0.6661, 0.0142], ["C", 0.8343, 0.0006, 0.0137], ["C", 0.6676, 0.1685, 0.0144], ["C", 0.8347, 0.5022, 0.013], ["C", 0.0012, 0.8356, 0.0136], ["C", 0.9999, 0.336, 0.014], ["Si", 0.1664, 0.6668, 0.0568], ["Si", 0.333, 0.0003, 0.0567], ["Si", 0.1666, 0.1668, 0.0571], ["Si", 0.3331, 0.5004, 0.0572], ["Si", 0.4999, 0.8336, 0.0573], ["Si", 0.4995, 0.3329, 0.0572], ["Si", 0.6669, 0.6663, 0.0571], ["Si", 0.8337, 1.0, 0.0569], ["Si", 0.6668, 0.1669, 0.0572], ["Si", 0.834, 0.5006, 0.0565], ["Si", 0.0002, 0.8337, 0.0566], ["Si", 0.9998, 0.334, 0.0571], ["C", 0.1667, 0.5, 0.0714], ["C", 0.3333, 0.8333, 0.0714], ["C", 0.1667, 1.0, 0.0714], ["C", 0.3333, 0.3333, 0.0714], ["C", 0.5, 0.6667, 0.0714], ["C", 0.5, 0.1667, 0.0714], ["C", 0.6667, 0.5, 0.0714], ["C", 0.8333, 0.8333, 0.0714], ["C", 0.6667, 1.0, 0.0714], ["C", 0.8333, 0.3333, 0.0714], ["C", 0.0, 0.6667, 0.0714], ["C", 0.0, 0.1667, 0.0714], ["Si", 0.1667, 0.5, 0.1144], ["Si", 0.3333, 0.8333, 0.1144], ["Si", 0.1667, 1.0, 0.1144], ["Si", 0.3333, 0.3333, 0.1144], ["Si", 0.5, 0.6667, 0.1144], ["Si", 0.5, 0.1667, 0.1144], ["Si", 0.6667, 0.5, 0.1144], ["Si", 0.8333, 0.8333, 0.1144], ["Si", 0.6667, 1.0, 0.1144], ["Si", 0.8333, 0.3333, 0.1144], ["Si", 0.0, 0.6667, 0.1144], ["Si", 0.0, 0.1667, 0.1144], ["C", 0.1667, 0.6667, 0.1287], ["C", 0.3333, 0.0, 0.1287], ["C", 0.1667, 0.1667, 0.1287], ["C", 0.3333, 0.5, 0.1287], ["C", 0.5, 0.8333, 0.1287], ["C", 0.5, 0.3333, 0.1287], ["C", 0.6667, 0.6667, 0.1287], ["C", 0.8333, 0.0, 0.1287], ["C", 0.6667, 0.1667, 0.1287], ["C", 0.8333, 0.5, 0.1287], ["C", 0.0, 0.8333, 0.1287], ["C", 0.0, 0.3333, 0.1287], ["Si", 0.1667, 0.6667, 0.1716], ["Si", 0.3333, 0.0, 0.1716], ["Si", 0.1667, 0.1667, 0.1716], ["Si", 0.3333, 0.5, 0.1716], ["Si", 0.5, 0.8333, 0.1716], ["Si", 0.5, 0.3333, 0.1716], ["Si", 0.6667, 0.6667, 0.1716], ["Si", 0.8333, 0.0, 0.1716], ["Si", 0.6667, 0.1667, 0.1716], ["Si", 0.8333, 0.5, 0.1716], ["Si", 0.0, 0.8333, 0.1716], ["Si", 0.0, 0.3333, 0.1716], ["C", 1.0, 0.5, 0.1858], ["C", 0.1667, 0.8333, 0.1858], ["C", 0.0, 0.0, 0.1858], ["C", 0.1667, 0.3333, 0.1858], ["C", 0.3333, 0.6667, 0.1858], ["C", 0.3333, 0.1667, 0.1858], ["C", 0.5, 0.5, 0.1858], ["C", 0.6667, 0.8333, 0.1858], ["C", 0.5, 1.0, 0.1858], ["C", 0.6667, 0.3333, 0.1858], ["C", 0.8333, 0.6667, 0.1858], ["C", 0.8333, 0.1667, 0.1858], ["Si", 1.0, 0.5, 0.2288], ["Si", 0.1667, 0.8333, 0.2288], ["Si", 0.0, 0.0, 0.2288], ["Si", 0.1667, 0.3333, 0.2288], ["Si", 0.3333, 0.6667, 0.2288], ["Si", 0.3333, 0.1667, 0.2288], ["Si", 0.5, 0.5, 0.2288], ["Si", 0.6667, 0.8333, 0.2288], ["Si", 0.5, 1.0, 0.2288], ["Si", 0.6667, 0.3333, 0.2288], ["Si", 0.8333, 0.6667, 0.2288], ["Si", 0.8333, 0.1667, 0.2288], ["C", 0.1667, 0.6667, 0.2431], ["C", 0.3333, 0.0, 0.2431], ["C", 0.1667, 0.1667, 0.2431], ["C", 0.3333, 0.5, 0.2431], ["C", 0.5, 0.8333, 0.2431], ["C", 0.5, 0.3333, 0.2431], ["C", 0.6667, 0.6667, 0.2431], ["C", 0.8333, 0.0, 0.2431], ["C", 0.6667, 0.1667, 0.2431], ["C", 0.8333, 0.5, 0.2431], ["C", 0.0, 0.8333, 0.2431], ["C", 0.0, 0.3333, 0.2431], ["H", 0.1667, 0.6667, 0.2675], ["H", 0.3333, 0.0, 0.2675], ["H", 0.1667, 0.1667, 0.2675], ["H", 0.3333, 0.5, 0.2675], ["H", 0.5, 0.8333, 0.2675], ["H", 0.5, 0.3333, 0.2675], ["H", 0.6667, 0.6667, 0.2675], ["H", 0.8333, 0.0, 0.2675], ["H", 0.6667, 0.1667, 0.2675], ["H", 0.8333, 0.5, 0.2675], ["H", 0.0, 0.8333, 0.2675], ["H", 0.0, 0.3333, 0.2675], ["O", 0.5089, 0.0023, 0.9631], ["O", 0.8344, 0.6779, 0.9618], ["Y", 0.5229, 0.0233, 0.8091], ["O", 0.3035, 0.1038, 0.7205], ["O", 0.9095, 0.3826, 0.7689], ["O", 0.0288, 0.2026, 0.9058], ["O", 0.9714, 0.3275, 0.8471], ["O", 0.3341, 0.8819, 0.7143], ["O", 0.0474, 0.7494, 0.7265], ["Hf", 0.8238, 0.3093, 0.684], ["O", 0.9924, 0.498, 0.6636], ["O", 0.5107, 0.6656, 0.7173], ["O", 0.0223, 0.8917, 0.7745], ["O", 0.1734, 0.3259, 0.6603], ["Y", 0.5355, 0.7767, 0.8665], ["Y", 0.4605, 0.3382, 0.8407], ["Hf", 0.4265, 0.0445, 0.8819], ["O", 0.0114, 0.5042, 0.9603], ["O", 0.1625, 0.3421, 0.9623], ["O", 0.1718, 0.5051, 0.9102], ["O", 0.4349, 0.5459, 0.8444], ["O", 0.327, 0.3301, 0.9128], ["O", 0.5935, 0.2217, 0.7761], ["O", 0.0257, 0.159, 0.7813], ["O", 0.8417, 0.1771, 0.9633], ["Y", 0.7926, 0.9509, 0.7914], ["O", 0.6597, 0.3101, 0.6601], ["O", 0.2515, 0.0287, 0.9027], ["Hf", 0.1247, 0.0877, 0.8083], ["O", 0.7281, 0.7389, 0.8693], ["O", 0.6806, 0.5102, 0.7329], ["O", 0.689, 0.9418, 0.906], ["O", 0.2535, 0.3333, 0.724], ["O", 0.2948, 0.852, 0.782], ["Hf", 0.1489, 0.7005, 0.6916], ["O", 0.7063, 0.7176, 0.7828], ["O", 0.3776, 0.8481, 0.9035], ["O", 0.9665, 0.926, 0.9036], ["Y", 0.1593, 0.1517, 0.6887], ["Y", 0.1441, 0.7084, 0.9236], ["Y", 0.8391, 0.1165, 0.8722], ["Y", 0.1133, 0.3806, 0.7527], ["O", 0.9222, 0.989, 0.837], ["O", 0.6561, 0.5076, 0.9128], ["O", 0.2859, 0.1159, 0.7802], ["O", 0.3397, 0.1571, 0.6607], ["Hf", 0.7745, 0.4502, 0.8887], ["O", 0.3306, 0.5744, 0.7763], ["O", 0.0156, 0.0151, 0.962], ["O", 0.7023, 0.4083, 0.8472], ["Hf", 0.9366, 0.8331, 0.8647], ["O", 0.4966, 0.4222, 0.7954], ["O", 0.1752, 0.8426, 0.6598], ["O", 0.6674, 0.8177, 0.6607], ["O", 0.651, 0.3279, 0.9634], ["Hf", 0.5004, 0.6131, 0.8006], ["O", 0.5542, 0.2386, 0.899], ["Y", 0.8574, 0.6495, 0.7627], ["O", 0.6286, 0.1959, 0.7138], ["O", 0.8324, 0.1721, 0.6585], ["Hf", 0.5061, 0.3248, 0.9356], ["O", 0.4098, 0.1063, 0.8404], ["O", 0.961, 0.6084, 0.8046], ["O", 0.3256, 0.1751, 0.9614], ["O", 0.1684, 0.8309, 0.9617], ["Hf", 0.1549, 0.7461, 0.8174], ["Hf", 0.9776, 0.3233, 0.9351], ["O", 0.6377, 0.9702, 0.7566], ["Y", 0.3311, 0.5128, 0.6893], ["O", 0.2999, 0.6661, 0.661], ["Hf", 0.1411, 0.1062, 0.9257], ["Y", 0.4239, 0.7666, 0.7429], ["Y", 0.4749, 0.3174, 0.7516], ["Hf", 0.335, 0.5027, 0.9346], ["O", 0.2006, 0.5803, 0.7199], ["O", 0.8438, 0.3163, 0.9027], ["O", 0.5881, 0.0155, 0.8588], ["Y", 0.6862, 0.6646, 0.6896], ["O", 0.2336, 0.6597, 0.8448], ["O", 0.1144, 0.8902, 0.8361], ["O", 0.7555, 0.1354, 0.8036], ["O", 0.4957, 0.6683, 0.9131], ["O", 0.5002, 0.9942, 0.658], ["Hf", 0.2055, 0.937, 0.7514], ["Y", 0.7499, 0.7476, 0.9258], ["O", 0.841, 0.6575, 0.6602], ["O", 0.2228, 0.2524, 0.8378], ["Y", 0.8439, 0.3672, 0.8153], ["O", 0.4874, 0.4877, 0.9629], ["O", 0.3451, 0.6762, 0.9618], ["Y", 0.1911, 0.433, 0.8604], ["O", 0.5619, 0.8232, 0.8149], ["O", 0.907, 0.2577, 0.72], ["Hf", 0.5283, 0.8666, 0.9362], ["O", 0.6599, 0.8258, 0.9637], ["Hf", 0.443, 0.0793, 0.6891], ["O", 0.5034, 0.5034, 0.6613], ["O", 0.9526, 0.6545, 0.8877], ["O", 0.9991, 0.9983, 0.6606], ["Hf", 0.739, 0.1901, 0.7526]]}, "definitions": "The barrier for holes is the channel's valence edge less the insulator's, and that for electrons is the insulator's conduction edge less the channel's. By our own rule, the glass's valence edge passes over one filled level for every 20 anions, which in oxides usually puts it 0.2 to 0.7 eV under the highest, and with nitrogen can put it further. Its conduction edge passes over up to as many empty levels that are spread over fewer than ten atoms.", "run_times": ["r²SCAN and HSE06 on the channel's crystal (8 atoms): 8 s on 16 vCPUs (Intel Xeon).", "melt, quench and vibrations of the glass with PET-MAD, 6 runs (99 atoms): 831 to 927 s each on 4 vCPUs (Intel Xeon).", "r²SCAN relaxation of the glass in the DFT code, 6 runs (99 atoms): 112 to 301 s each on 16 vCPUs (AMD EPYC, Intel Xeon).", "levels of the glass in the DFT code, once with HSE06 and twice with dielectric-dependent PBE0, 6 runs (99 atoms): 342 to 863 s each on 16 vCPUs (AMD EPYC, Intel Xeon).", "melt and quench of the insulator on the channel with PET-MAD, 10 runs (268 atoms): 1,264 to 1,493 s each on 16 vCPUs (AMD EPYC).", "r²SCAN relaxation of the stack in the DFT code, 10 runs (364 atoms): 239 to 1,013 s each on 16 vCPUs (AMD EPYC, Intel Xeon)."]}